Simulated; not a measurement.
{"material": "amorphous Ge₀.₇Si₀.₃O₂ on monolayer WS₂", "family": "amorphous insulators on monolayer channels", "design": {"channel": "WS2", "host": "Ge", "guest": "Si", "share": 0.3, "nitrogen": 0}, "what": "one periodic stack of amorphous Ge₀.₇Si₀.₃O₂ and monolayer WS₂, with two interfaces", "formula": "W12Ge30H8O90S24Si13", "method": "A stack is periodic, with one perfect trigonal prismatic sheet of 12 formula units between the two faces of a film of the insulator. The film was melted and quenched alone by the learned potential PET-MAD, with every mass set to 25 u, and four hydrogens on each face, which extra anions balance (two H₂O in an oxide). Restraints kept it within 21 Å, the anions apart, and each hydrogen on an anion near its face. That potential, with D3's dispersion, laid the sheet on the film and set the stack's height. Then r²SCAN+rVV10 relaxed its atoms for up to about eight steps at Γ, and r²SCAN at one other k-point lined up the sheet and the film's middle by the potentials at their atoms. The insulator's edges are medians over 6 cells of the glass alone, which PET-MAD quenched and r²SCAN relaxed. They are from PBE0 with 1/ε∞ of exact exchange, in one snapshot of PET-MAD's zero-point and 300 K vibrations. The sheet is cut from the 2H crystal, as r²SCAN+rVV10 relaxes that. Its edges are the free sheet's in HSE06, each moved as spin–orbit coupling moves r²SCAN's. The code is our DFT code, but for the crystal, the spin–orbit shifts and the glass's ε∞, which are VASP's.", "check_against_measurements": {"summary": "This method failed its check, against 20 barriers for holes by photoemission on MoS₂ and WS₂ of one or more layers. A change of insulator was 1.31 eV off (root mean square), where 0.5 was allowed and predicting no change gives 1.28. The values were 1.0 eV off, and the worst, one each of TiO₂ and ZnO, 2.5 eV. Three changes of channel on silica were 0.95 eV off, against 0.57. Six conduction edges by internal photoemission were from 0.4 eV too low to 1.4 eV too high. These figures are from before hydrogen was tethered to the anions in the melt. The channel's gap, which the barrier for electrons subtracts, is unchecked, as are the density, the permittivity and the bonds.", "properties": {}}, "caveats": ["The barriers rest on the dipoles of the film's faces, which the potential and the assumed amount of hydrogen set, and the standard errors leave that out. The potential feels no long-range field, and nothing keeps a film unpolarised. So a stack's barriers are for the film's middle, between faces whose own can differ by 2 eV. An insulator that is grown on a sheet may meet it quite differently, and its screening of the sheet's gap isn't included.", "A stack has a gap if r²SCAN gives it over 0.3 eV at its one k-point. The others are averaged in, and the mean is unsound if they are the majority.", "By our own rule, a cell is partly crystallised if its cations' strongest Bragg peak is over half a perfect crystal's. Glassy ones have 0.15 to 0.4 of it, and some lie between.", "The hybrid's gaps of these glasses can miss those of real films by about 2 eV either way. Silica's is 9.9 eV against a measured 8.9 (Afanas'ev and Stesmans, 2000).", "The quick quench leaves defects in some films, such as molecules of water, or silicon with under four anions."], "this_stack": {"electron_barrier_ev": 0.768, "hole_barrier_ev": 4.593, "r2scan_gap_at_one_k_point_ev": 2.232}, "mean_of_all_stacks": {"electron_barrier_ev": 1.052, "hole_barrier_ev": 4.305, "percent_with_a_gap": 81.25}, "partly_crystallised": false, "strongest_bragg_peak_of_the_cations": 0.205, "closest_pair_across_without_hydrogen": {"atoms": "S–O", "angstrom": 2.97}, "hydrogens_on_no_anion": 0, "oxygens_with_two_or_more_hydrogens": 1, "silicons_with_under_four_anions": 0, "quench_ps": 13.8, "structure_from_learned_potential": {"lattice_angstrom": [[10.97, 0.0, 0.0], [-5.485, 9.5, 0.0], [0.0, 0.0, 28.582]], "sites_fractional": [["W", 0.1593, 0.6567, 0.0574], ["S", 0.8265, 0.3234, 0.0027], ["S", 0.8255, 0.3232, 0.1118], ["W", 0.3248, 0.9893, 0.0572], ["S", 0.9931, 0.6571, 0.0027], ["S", 0.993, 0.6568, 0.1122], ["W", 0.1592, 0.1565, 0.0579], ["S", 0.8263, 0.8237, 0.003], ["S", 0.8262, 0.8236, 0.1125], ["W", 0.3264, 0.4901, 0.0577], ["S", 0.9914, 0.1561, 0.004], ["S", 0.9919, 0.1569, 0.1125], ["W", 0.4925, 0.823, 0.0571], ["S", 0.1596, 0.4891, 0.003], ["S", 0.1595, 0.4904, 0.1122], ["W", 0.4933, 0.3243, 0.0577], ["S", 0.1587, 0.9911, 0.0028], ["S", 0.1594, 0.9903, 0.1123], ["W", 0.6599, 0.6566, 0.0577], ["S", 0.3268, 0.3236, 0.0037], ["S", 0.3259, 0.3238, 0.1125], ["W", 0.8253, 0.9891, 0.0578], ["S", 0.4927, 0.6559, 0.0029], ["S", 0.4929, 0.6576, 0.1121], ["W", 0.6592, 0.1565, 0.0571], ["S", 0.3259, 0.8231, 0.0026], ["S", 0.3267, 0.8239, 0.1119], ["W", 0.8262, 0.4904, 0.0574], ["S", 0.4925, 0.1571, 0.0028], ["S", 0.4915, 0.1561, 0.1113], ["W", 0.9928, 0.8233, 0.0576], ["S", 0.6594, 0.4902, 0.0027], ["S", 0.66, 0.4903, 0.1123], ["W", 0.9925, 0.3237, 0.0577], ["S", 0.6597, 0.99, 0.0026], ["S", 0.6584, 0.9889, 0.1113], ["Ge", 0.3323, 0.3677, 0.6038], ["O", 0.7746, 0.5126, 0.6345], ["O", 0.3018, 0.1149, 0.4838], ["Si", 0.8557, 0.4248, 0.6225], ["O", 0.6167, 0.0475, 0.2831], ["Si", 0.0859, 0.3148, 0.5329], ["Ge", 0.755, 0.9616, 0.3758], ["O", 0.4457, 0.8085, 0.5958], ["O", 0.0035, 0.3663, 0.7617], ["O", 0.0537, 0.8731, 0.4416], ["O", 0.0252, 0.0975, 0.2626], ["O", 0.3104, 0.3682, 0.841], ["Ge", 0.3193, 0.1223, 0.5448], ["O", 0.8487, 0.1384, 0.3575], ["O", 0.956, 0.6131, 0.4958], ["Ge", 0.3646, 0.0645, 0.4355], ["O", 0.932, 0.5447, 0.8167], ["O", 0.9766, 0.8083, 0.7775], ["O", 0.8437, 0.5321, 0.2707], ["O", 0.7013, 0.0414, 0.7718], ["Ge", 0.012, 0.6976, 0.442], ["O", 0.4258, 0.7604, 0.2592], ["O", 0.7414, 0.9341, 0.6868], ["O", 0.8992, 0.3823, 0.6714], ["O", 0.9186, 0.2509, 0.5405], ["O", 0.5325, 0.0766, 0.8298], ["O", 0.2747, 0.2345, 0.3063], ["O", 0.8138, 0.3345, 0.4174], ["Ge", 0.9628, 0.4017, 0.817], ["Ge", 0.0874, 0.9929, 0.7805], ["O", 0.0821, 0.3487, 0.4118], ["O", 0.8921, 0.6204, 0.3963], ["Ge", 0.1903, 0.2241, 0.7023], ["O", 0.9388, 0.9112, 0.6399], ["O", 0.6707, 0.7891, 0.6063], ["O", 0.4574, 0.9852, 0.4563], ["Si", 0.6813, 0.1536, 0.8004], ["O", 0.2071, 0.0111, 0.2521], ["O", 0.8082, 0.2521, 0.8358], ["O", 0.4567, 0.22, 0.4044], ["O", 0.4383, 0.2454, 0.7828], ["O", 0.0915, 0.2022, 0.4969], ["O", 0.0442, 0.2356, 0.6842], ["O", 0.1572, 0.0612, 0.5732], ["O", 0.1714, 0.341, 0.5814], ["Si", 0.5347, 0.2402, 0.736], ["Ge", 0.4663, 0.3809, 0.4177], ["O", 0.2757, 0.3637, 0.7431], ["O", 0.2144, 0.9362, 0.6524], ["Ge", 0.1632, 0.27, 0.4425], ["O", 0.2295, 0.7192, 0.5338], ["Si", 0.3686, 0.9751, 0.6725], ["O", 0.4311, 0.6651, 0.7398], ["O", 0.6354, 0.044, 0.5545], ["O", 0.3615, 0.8344, 0.6916], ["O", 0.1592, 0.1432, 0.4051], ["O", 0.6297, 0.4016, 0.8586], ["Si", 0.6808, 0.1815, 0.2481], ["O", 0.5477, 0.5331, 0.7816], ["O", 0.1118, 0.5503, 0.2489], ["Si", 0.5761, 0.6605, 0.7456], ["Ge", 0.3868, 0.415, 0.3121], ["Ge", 0.2859, 0.6782, 0.7211], ["Si", 0.4872, 0.971, 0.5832], ["Si", 0.7965, 0.9242, 0.635], ["O", 0.9878, 0.5114, 0.5871], ["Si", 0.4918, 0.8696, 0.4334], ["O", 0.5408, 0.4804, 0.2769], ["O", 0.7535, 0.2736, 0.599], ["Ge", 0.7527, 0.4487, 0.4004], ["Ge", 0.2189, 0.2019, 0.8698], ["O", 0.6507, 0.6407, 0.6983], ["O", 0.4518, 0.4649, 0.3681], ["O", 0.4923, 0.0411, 0.6336], ["Ge", 0.6652, 0.4282, 0.2879], ["O", 0.0212, 0.7715, 0.5783], ["O", 0.8518, 0.2811, 0.2545], ["O", 0.1497, 0.2356, 0.9192], ["Ge", 0.0527, 0.6532, 0.5484], ["O", 0.4346, 0.5463, 0.6226], ["O", 0.4328, 0.0905, 0.7141], ["O", 0.6572, 0.8496, 0.33], ["O", 0.4285, 0.8296, 0.3803], ["Ge", 0.3898, 0.3822, 0.7876], ["O", 0.1635, 0.4636, 0.5033], ["Ge", 0.3846, 0.0938, 0.8267], ["Ge", 0.9493, 0.4524, 0.2776], ["O", 0.4494, 0.6283, 0.5405], ["Ge", 0.6001, 0.881, 0.2764], ["Ge", 0.086, 0.921, 0.6124], ["O", 0.5759, 0.3705, 0.7029], ["O", 0.6719, 0.2566, 0.7613], ["O", 0.601, 0.27, 0.2574], ["O", 0.285, 0.4932, 0.3015], ["O", 0.9832, 0.4323, 0.3362], ["O", 0.3492, 0.1541, 0.8791], ["O", 0.6923, 0.7958, 0.7731], ["O", 0.3423, 0.3869, 0.4542], ["Ge", 0.2565, 0.794, 0.3756], ["O", 0.2657, 0.9575, 0.3866], ["Ge", 0.0458, 0.9662, 0.3918], ["O", 0.8354, 0.0701, 0.6085], ["Ge", 0.2661, 0.635, 0.2839], ["O", 0.6592, 0.9405, 0.4271], ["O", 0.0753, 0.9647, 0.3316], ["O", 0.2372, 0.9633, 0.8011], ["Ge", 0.9291, 0.3079, 0.3815], ["Ge", 0.9973, 0.6641, 0.7691], ["O", 0.4141, 0.7237, 0.462], ["O", 0.959, 0.0424, 0.7596], ["O", 0.7049, 0.8761, 0.2314], ["O", 0.1655, 0.6799, 0.7619], ["Ge", 0.7851, 0.9591, 0.7464], ["O", 0.2989, 0.2611, 0.6534], ["O", 0.67, 0.3898, 0.3465], ["Si", 0.7882, 0.1594, 0.5756], ["O", 0.2053, 0.726, 0.3198], ["O", 0.0883, 0.4227, 0.8587], ["O", 0.6521, 0.1271, 0.1944], ["O", 0.4102, 0.3004, 0.5641], ["O", 0.8772, 0.5779, 0.7236], ["Ge", 0.0342, 0.3827, 0.7018], ["Si", 0.5038, 0.6958, 0.5926], ["O", 0.639, 0.4688, 0.439], ["O", 0.3767, 0.0008, 0.5544], ["O", 0.1884, 0.5346, 0.6846], ["Ge", 0.7269, 0.5349, 0.691], ["Si", 0.148, 0.0805, 0.2897], ["O", 0.1572, 0.6845, 0.4219], ["O", 0.0894, 0.0795, 0.8342], ["Ge", 0.3128, 0.6317, 0.5098], ["O", 0.1882, 0.0818, 0.7292], ["O", 0.867, 0.9067, 0.3961], ["H", 0.0088, 0.1721, 0.2722], ["H", 0.8035, 0.9297, 0.2402], ["H", 0.213, 0.9323, 0.2641], ["H", 0.5734, 0.1273, 0.1794], ["H", 0.6532, 0.3587, 0.8837], ["H", 0.7186, 0.4643, 0.8438], ["H", 0.1749, 0.4375, 0.8443], ["H", 0.1049, 0.2888, 0.9095]]}, "structure_after_r2scan": {"lattice_angstrom": [[10.97, 0.0, 0.0], [-5.485, 9.5, 0.0], [0.0, 0.0, 28.582]], "sites_fractional": [["W", 0.1487, 0.5983, 0.0578], ["S", 0.8159, 0.2648, 0.0025], ["S", 0.8165, 0.2659, 0.1121], ["W", 0.3143, 0.9306, 0.0574], ["S", 0.9825, 0.5988, 0.0027], ["S", 0.9818, 0.598, 0.1127], ["W", 0.1487, 0.0981, 0.058], ["S", 0.8151, 0.765, 0.003], ["S", 0.8153, 0.7645, 0.1129], ["W", 0.3156, 0.4314, 0.0578], ["S", 0.9809, 0.0966, 0.0034], ["S", 0.9819, 0.0983, 0.113], ["W", 0.4821, 0.765, 0.0577], ["S", 0.1491, 0.4321, 0.0031], ["S", 0.1487, 0.4315, 0.1127], ["W", 0.4824, 0.2655, 0.0578], ["S", 0.1481, 0.9317, 0.0027], ["S", 0.1485, 0.9311, 0.1127], ["W", 0.6488, 0.5982, 0.0579], ["S", 0.3164, 0.2646, 0.0033], ["S", 0.3156, 0.265, 0.1129], ["W", 0.8148, 0.9311, 0.0582], ["S", 0.4821, 0.5981, 0.0029], ["S", 0.482, 0.5984, 0.1127], ["W", 0.6494, 0.0982, 0.0575], ["S", 0.3152, 0.7644, 0.0027], ["S", 0.3153, 0.7649, 0.1126], ["W", 0.8158, 0.4318, 0.0574], ["S", 0.4821, 0.0983, 0.0028], ["S", 0.4807, 0.0975, 0.1116], ["W", 0.9819, 0.7649, 0.0578], ["S", 0.6486, 0.4317, 0.0027], ["S", 0.6495, 0.4317, 0.1127], ["W", 0.9823, 0.2648, 0.0576], ["S", 0.6491, 0.9313, 0.0028], ["S", 0.6482, 0.9313, 0.1127], ["Ge", 0.3359, 0.3862, 0.6035], ["O", 0.7797, 0.5302, 0.6345], ["O", 0.3037, 0.1311, 0.4835], ["Si", 0.8602, 0.4422, 0.6226], ["O", 0.6269, 0.0552, 0.2871], ["Si", 0.0903, 0.3322, 0.5322], ["Ge", 0.7588, 0.9772, 0.3783], ["O", 0.4501, 0.8274, 0.5951], ["O", 0.0094, 0.3841, 0.7613], ["O", 0.059, 0.8871, 0.4427], ["O", 0.0105, 0.1014, 0.2661], ["O", 0.3177, 0.3899, 0.8409], ["Ge", 0.3223, 0.1407, 0.5442], ["O", 0.8506, 0.1522, 0.3584], ["O", 0.9601, 0.6289, 0.4964], ["Ge", 0.3644, 0.0784, 0.4351], ["O", 0.9363, 0.5615, 0.8161], ["O", 0.983, 0.8271, 0.7779], ["O", 0.8423, 0.5377, 0.2689], ["O", 0.7059, 0.0607, 0.7708], ["Ge", 0.0162, 0.7113, 0.4422], ["O", 0.4301, 0.7677, 0.2633], ["O", 0.7462, 0.9537, 0.6863], ["O", 0.9011, 0.3966, 0.6713], ["O", 0.9229, 0.2681, 0.5397], ["O", 0.5362, 0.0934, 0.8287], ["O", 0.2685, 0.2379, 0.3057], ["O", 0.8194, 0.353, 0.4173], ["Ge", 0.9679, 0.4188, 0.8166], ["Ge", 0.0941, 0.0123, 0.7802], ["O", 0.086, 0.3628, 0.4113], ["O", 0.8984, 0.6372, 0.3958], ["Ge", 0.1958, 0.2424, 0.7021], ["O", 0.943, 0.9303, 0.6391], ["O", 0.6743, 0.8075, 0.606], ["O", 0.4539, 0.9969, 0.4569], ["Si", 0.6863, 0.1723, 0.8002], ["O", 0.1938, 0.0163, 0.2519], ["O", 0.8147, 0.2686, 0.8353], ["O", 0.4629, 0.2342, 0.4049], ["O", 0.4421, 0.2636, 0.7822], ["O", 0.0972, 0.2201, 0.4965], ["O", 0.0503, 0.2544, 0.6836], ["O", 0.1597, 0.0787, 0.5723], ["O", 0.1751, 0.3592, 0.581], ["Si", 0.5401, 0.2593, 0.7361], ["Ge", 0.4699, 0.3949, 0.4161], ["O", 0.2814, 0.3821, 0.7428], ["O", 0.2202, 0.959, 0.652], ["Ge", 0.1684, 0.2855, 0.4417], ["O", 0.2339, 0.7364, 0.5339], ["Si", 0.3737, 0.9952, 0.6721], ["O", 0.4362, 0.6847, 0.7384], ["O", 0.6383, 0.0629, 0.5536], ["O", 0.3628, 0.8517, 0.6902], ["O", 0.1666, 0.1572, 0.4055], ["O", 0.6294, 0.411, 0.8555], ["Si", 0.6846, 0.1828, 0.2493], ["O", 0.5531, 0.5526, 0.7803], ["O", 0.1138, 0.5622, 0.249], ["Si", 0.581, 0.6797, 0.7445], ["Ge", 0.3832, 0.4181, 0.3101], ["Ge", 0.2898, 0.6967, 0.7204], ["Si", 0.4908, 0.9897, 0.5827], ["Si", 0.8005, 0.9429, 0.6345], ["O", 0.9942, 0.5292, 0.5878], ["Si", 0.4935, 0.8858, 0.4336], ["O", 0.5357, 0.4784, 0.2747], ["O", 0.7579, 0.2924, 0.5981], ["Ge", 0.7574, 0.4653, 0.3987], ["Ge", 0.2241, 0.2232, 0.8699], ["O", 0.6576, 0.6606, 0.6974], ["O", 0.4496, 0.472, 0.3658], ["O", 0.4977, 0.0601, 0.6332], ["Ge", 0.6639, 0.4312, 0.286], ["O", 0.0269, 0.7885, 0.579], ["O", 0.8559, 0.2877, 0.2548], ["O", 0.1527, 0.2544, 0.919], ["Ge", 0.0573, 0.6701, 0.5488], ["O", 0.4381, 0.5647, 0.6223], ["O", 0.4396, 0.1091, 0.714], ["O", 0.6631, 0.8575, 0.3341], ["O", 0.4324, 0.8472, 0.3802], ["Ge", 0.3958, 0.4016, 0.7875], ["O", 0.1673, 0.481, 0.5028], ["Ge", 0.3899, 0.1133, 0.8271], ["Ge", 0.9497, 0.4605, 0.2766], ["O", 0.4528, 0.646, 0.5404], ["Ge", 0.6051, 0.8868, 0.2801], ["Ge", 0.0906, 0.9401, 0.612], ["O", 0.5817, 0.3898, 0.7029], ["O", 0.6777, 0.2769, 0.7614], ["O", 0.6032, 0.2703, 0.2579], ["O", 0.2798, 0.4953, 0.3006], ["O", 0.9848, 0.4447, 0.3356], ["O", 0.3555, 0.1761, 0.8789], ["O", 0.6962, 0.8148, 0.7723], ["O", 0.3474, 0.4033, 0.453], ["Ge", 0.2592, 0.8084, 0.3754], ["O", 0.2665, 0.9717, 0.386], ["Ge", 0.0483, 0.9799, 0.3932], ["O", 0.8382, 0.0882, 0.6078], ["Ge", 0.2665, 0.6422, 0.285], ["O", 0.6612, 0.9604, 0.4287], ["O", 0.0673, 0.9709, 0.3329], ["O", 0.243, 0.9829, 0.8009], ["Ge", 0.9321, 0.3225, 0.3814], ["Ge", 0.0028, 0.6826, 0.7692], ["O", 0.4177, 0.7387, 0.4616], ["O", 0.964, 0.0591, 0.7587], ["O", 0.7064, 0.8736, 0.2358], ["O", 0.1711, 0.6986, 0.7617], ["Ge", 0.7902, 0.9785, 0.746], ["O", 0.3043, 0.2803, 0.653], ["O", 0.6733, 0.4018, 0.3454], ["Si", 0.7917, 0.1776, 0.5747], ["O", 0.2047, 0.7326, 0.3209], ["O", 0.0938, 0.4411, 0.8582], ["O", 0.6536, 0.1157, 0.1976], ["O", 0.413, 0.3187, 0.5635], ["O", 0.8856, 0.5992, 0.7225], ["Ge", 0.0385, 0.4003, 0.7014], ["Si", 0.5076, 0.7142, 0.5923], ["O", 0.6433, 0.4874, 0.4366], ["O", 0.3785, 0.0186, 0.5546], ["O", 0.1912, 0.5536, 0.6839], ["Ge", 0.7327, 0.5536, 0.691], ["Si", 0.1374, 0.0855, 0.2902], ["O", 0.1628, 0.7006, 0.4227], ["O", 0.0977, 0.1031, 0.8327], ["Ge", 0.3162, 0.6486, 0.5093], ["O", 0.1934, 0.0994, 0.7284], ["O", 0.8736, 0.9306, 0.4023], ["H", 0.9989, 0.1815, 0.272], ["H", 0.8061, 0.9349, 0.2421], ["H", 0.162, 0.9178, 0.2555], ["H", 0.571, 0.1037, 0.1815], ["H", 0.6295, 0.4068, 0.8893], ["H", 0.7247, 0.48, 0.8468], ["H", 0.1834, 0.4614, 0.8447], ["H", 0.1079, 0.308, 0.9093]]}, "definitions": "The barrier for holes is the channel's valence edge less the insulator's, and that for electrons is the insulator's conduction edge less the channel's. By our own rule, the glass's valence edge passes over one filled level for every 20 anions, which in oxides usually puts it 0.2 to 0.7 eV under the highest, and with nitrogen can put it further. Its conduction edge passes over up to as many empty levels that are spread over fewer than ten atoms.", "run_times": ["r²SCAN and HSE06 on the channel in our DFT code, 2 runs (3 to 12 atoms): 22 to 28 s each on 16 vCPUs (AMD EPYC, Intel Xeon).", "melt, quench and vibrations of the glass with PET-MAD, 6 runs (111 atoms): 1,515 to 1,641 s each on 4 vCPUs (AMD EPYC).", "r²SCAN relaxation of the glass in our DFT code, 6 runs (111 atoms): 100 to 684 s each on 16 vCPUs (AMD EPYC).", "levels of the glass in our DFT code, once with HSE06 and twice with dielectric-dependent PBE0, 6 runs (111 atoms): 326 to 715 s each on 16 vCPUs (AMD EPYC, Intel Xeon).", "melt and quench of the film with PET-MAD, 16 runs (141 atoms): 900 to 4,262 s each on 4 vCPUs (AMD EPYC, Intel Xeon).", "relaxation of the sheet on the film with PET-MAD and D3, 16 runs (177 atoms): 357 to 1,102 s each on 4 vCPUs (AMD EPYC, Intel Xeon).", "r²SCAN+rVV10 relaxation of the stack in our DFT code, 16 runs (177 atoms): 71 to 198 s each on 16 vCPUs (AMD EPYC, Intel Xeon)."]}